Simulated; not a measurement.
{"material": "amorphous Hf₀.₈B₀.₂O₁.₉ on Si", "family": "amorphous insulators on silicon, germanium and other cubic channels", "design": {"channel": "Si", "host": "Hf", "guest": "B", "share": 0.2, "nitrogen": 0}, "what": "one periodic stack of amorphous Hf₀.₈B₀.₂O₁.₉ and Si(001), with two interfaces", "formula": "Hf32B8O92Si88", "method": "A stack is periodic, with two abrupt interfaces on Si(001), and has no native oxide, interlayer, hydrogen or fixed charge. The insulator has just enough extra anions to take the electrons of the faces' cut bonds. The insulator was melted and quenched between the faces by the learned potential PET-MAD, with every mass set to 25 u, under restraints that keep the channel whole, its back bonds free of anions, the anions apart and the film unpolarised. Then r²SCAN relaxed it for up to about eight steps at one k-point, with the channel's inner planes held, and lined up the two sides by the potentials at their atoms. The insulator's edges are medians over 6 cells of the glass alone, which PET-MAD quenched and r²SCAN relaxed. They are from PBE0 with 1/ε∞ of exact exchange, in one snapshot of PET-MAD's zero-point and 300 K vibrations. The channel's edges are HSE06's at r²SCAN's lattice, with the valence edge raised as spin–orbit coupling raises r²SCAN's. The code is our DFT code, but for the channel's lattice and spin–orbit shift and the glass's ε∞, which are VASP's.", "check_against_measurements": {"summary": "This method failed its check, against internal photoemission from one group on 12 channels and photoemission from seven groups on silicon. Between channels, a change in the insulator's conduction edge over the channel's valence edge was 0.68 eV off (root mean square), where 0.5 was allowed and predicting no change gives 0.70. A change of insulator was 0.69 eV off for electrons, against 0.64, and 0.87 for holes, against 0.92. Without silica, both were about twice as far off as predicting no change. Against internal photoemission, the conduction edges of insulators other than silica lay 0.5 eV too low on silicon, on average, and 0.5 eV too high on germanium. Barriers for holes were 0.7 eV too high on average, and Al₂O₃'s and HfO₂'s on silicon 0.9 to 2.3 eV too high. Nine of the alloy channels weren't compared, SiGe among them. The channel's gap, which the barrier for electrons subtracts, is unchecked, as are the density, the permittivity and the bonds.", "properties": {}}, "caveats": ["The potential feels no long-range field, and it sets where the ions near the interface end up, and so the interface's dipole. Melting eight pairs again in r²SCAN moved their mean barriers by up to 0.7 eV, and the standard errors leave that out.", "A stack has a gap if r²SCAN gives it over 0.3 eV at its one k-point. The others are averaged in, and the mean is unsound if they are the majority.", "By our own rule, a cell is partly crystallised if its cations' strongest Bragg peak is over half a perfect crystal's. Glassy ones have 0.15 to 0.4 of it, and some lie between.", "The hybrid's gaps of these glasses can miss those of real films by about 2 eV either way. Silica's is 9.9 eV against a measured 8.9 (Afanas'ev and Stesmans, 2000)."], "against_photoemission": "This very pair wasn't compared. In the check's HfO₂ on Si, the insulator's conduction edge over the channel's valence edge is 0.65 eV below the median of 3 series of measurements (whose values span 0.1 eV), and the barrier for holes is 1.12 eV above the median of 6 series of measurements (whose values span 0.6 eV). In the check's Hf₀.₉Si₀.₁O₂ on Si, the insulator's conduction edge over the channel's valence edge is 0.25 eV below one group's measured value, and the barrier for holes is 0.63 eV above one group's measured value. This design may miss by another amount.", "this_stack": {"electron_barrier_ev": 1.478, "hole_barrier_ev": 3.722, "r2scan_gap_at_one_k_point_ev": 1.149}, "mean_of_all_stacks": {"electron_barrier_ev": 1.719, "hole_barrier_ev": 3.484, "percent_with_a_gap": 80.0}, "partly_crystallised": false, "strongest_bragg_peak_of_the_cations": 0.196, "mean_atom_of_the_channel_faces": {"bonds_to_insulator_anions": 2.0, "bonds_to_insulator_cations": 0.0, "bonds_along_the_face": 0.0, "share_with_under_four_bonds": 0.0}, "largest_force_left_ev_angstrom": 0.078, "quench_ps": 13.8, "structure_from_learned_potential": {"lattice_angstrom": [[10.88, 0.0, 0.0], [0.0, 10.88, 0.0], [0.0, 0.0, 31.332]], "sites_fractional": [["Si", 0.9702, 0.9754, 0.4362], ["Si", 0.2884, 0.2763, 0.4322], ["Si", 0.0079, 0.5152, 0.4338], ["Si", 0.219, 0.7197, 0.4387], ["Si", 0.5164, 0.9928, 0.437], ["Si", 0.7007, 0.2213, 0.4395], ["Si", 0.4703, 0.5052, 0.4313], ["Si", 0.7755, 0.7556, 0.4336], ["Si", 0.122, 0.3682, 0.3941], ["Si", 0.383, 0.1183, 0.3919], ["Si", 0.1229, 0.8753, 0.395], ["Si", 0.3588, 0.6311, 0.3875], ["Si", 0.6162, 0.3773, 0.3936], ["Si", 0.863, 0.1263, 0.3963], ["Si", 0.6286, 0.8654, 0.3914], ["Si", 0.8774, 0.6212, 0.3873], ["Si", 0.9947, 0.2458, 0.3504], ["Si", 0.2488, 0.9991, 0.3496], ["Si", 0.0031, 0.7521, 0.3472], ["Si", 0.2411, 0.4947, 0.347], ["Si", 0.5001, 0.2492, 0.3474], ["Si", 0.7489, 0.9985, 0.3486], ["Si", 0.4977, 0.7496, 0.3475], ["Si", 0.7461, 0.4955, 0.348], ["Si", 0.125, 0.125, 0.3038], ["Si", 0.375, 0.375, 0.3038], ["Si", 0.125, 0.625, 0.3038], ["Si", 0.375, 0.875, 0.3038], ["Si", 0.625, 0.125, 0.3038], ["Si", 0.875, 0.375, 0.3038], ["Si", 0.625, 0.625, 0.3038], ["Si", 0.875, 0.875, 0.3038], ["Si", 0.0, 0.0, 0.2604], ["Si", 0.25, 0.25, 0.2604], ["Si", 0.0, 0.5, 0.2604], ["Si", 0.25, 0.75, 0.2604], ["Si", 0.5, 0.0, 0.2604], ["Si", 0.75, 0.25, 0.2604], ["Si", 0.5, 0.5, 0.2604], ["Si", 0.75, 0.75, 0.2604], ["Si", 0.125, 0.375, 0.217], ["Si", 0.375, 0.125, 0.217], ["Si", 0.125, 0.875, 0.217], ["Si", 0.375, 0.625, 0.217], ["Si", 0.625, 0.375, 0.217], ["Si", 0.875, 0.125, 0.217], ["Si", 0.625, 0.875, 0.217], ["Si", 0.875, 0.625, 0.217], ["Si", 0.0, 0.25, 0.1736], ["Si", 0.25, 0.0, 0.1736], ["Si", 0.0, 0.75, 0.1736], ["Si", 0.25, 0.5, 0.1736], ["Si", 0.5, 0.25, 0.1736], ["Si", 0.75, 0.0, 0.1736], ["Si", 0.5, 0.75, 0.1736], ["Si", 0.75, 0.5, 0.1736], ["Si", 0.125, 0.125, 0.1302], ["Si", 0.375, 0.375, 0.1302], ["Si", 0.125, 0.625, 0.1302], ["Si", 0.375, 0.875, 0.1302], ["Si", 0.625, 0.125, 0.1302], ["Si", 0.875, 0.375, 0.1302], ["Si", 0.625, 0.625, 0.1302], ["Si", 0.875, 0.875, 0.1302], ["Si", 0.0, 0.9983, 0.0865], ["Si", 0.2452, 0.261, 0.0858], ["Si", 0.0013, 0.497, 0.0865], ["Si", 0.252, 0.7517, 0.0867], ["Si", 0.4968, 0.001, 0.0874], ["Si", 0.7545, 0.2468, 0.0869], ["Si", 0.4955, 0.4981, 0.0869], ["Si", 0.7452, 0.7573, 0.0886], ["Si", 0.1208, 0.3799, 0.037], ["Si", 0.3776, 0.1365, 0.0467], ["Si", 0.1338, 0.8825, 0.0433], ["Si", 0.3687, 0.6212, 0.0426], ["Si", 0.6249, 0.371, 0.0461], ["Si", 0.8732, 0.1171, 0.0417], ["Si", 0.6177, 0.8744, 0.0435], ["Si", 0.8748, 0.6326, 0.0495], ["Si", 0.0172, 0.2199, 0.9983], ["Si", 0.2425, 0.0341, 0.0026], ["Si", 0.0079, 0.7465, 0.0063], ["Si", 0.2151, 0.5428, 0.9944], ["Si", 0.5229, 0.23, 0.0014], ["Si", 0.7209, 0.0146, 0.999], ["Si", 0.5182, 0.7218, 0.0022], ["Si", 0.7312, 0.5234, 0.0102], ["O", 0.9369, 0.4921, 0.4787], ["O", 0.8697, 0.4567, 0.8851], ["O", 0.6085, 0.1067, 0.4533], ["Hf", 0.7035, 0.1262, 0.7534], ["O", 0.0117, 0.2728, 0.7089], ["O", 0.3276, 0.8211, 0.5609], ["O", 0.0593, 0.4029, 0.7726], ["O", 0.0744, 0.8903, 0.5869], ["Hf", 0.3721, 0.88, 0.9189], ["O", 0.6679, 0.9296, 0.7376], ["O", 0.926, 0.8222, 0.9715], ["O", 0.5938, 0.5088, 0.9005], ["Hf", 0.993, 0.1017, 0.8229], ["O", 0.7568, 0.9469, 0.9528], ["Hf", 0.3777, 0.7203, 0.731], ["O", 0.0569, 0.2954, 0.5334], ["O", 0.7348, 0.3869, 0.6141], ["O", 0.2684, 0.5299, 0.9464], ["O", 0.807, 0.5275, 0.7137], ["O", 0.3056, 0.3552, 0.7023], ["O", 0.0703, 0.0079, 0.8707], ["O", 0.0334, 0.971, 0.7822], ["O", 0.2602, 0.7376, 0.49], ["O", 0.4632, 0.6098, 0.5556], ["O", 0.2506, 0.1083, 0.7161], ["Hf", 0.4095, 0.8677, 0.824], ["O", 0.4671, 0.2997, 0.9599], ["Hf", 0.3726, 0.2433, 0.5295], ["O", 0.3702, 0.7326, 0.8694], ["O", 0.11, 0.8567, 0.7078], ["O", 0.5787, 0.1197, 0.7013], ["Hf", 0.1552, 0.0734, 0.6072], ["O", 0.2004, 0.4947, 0.6364], ["O", 0.6306, 0.6241, 0.9898], ["O", 0.9097, 0.4876, 0.5784], ["O", 0.8474, 0.4732, 0.7994], ["O", 0.4383, 0.2004, 0.6455], ["O", 0.7956, 0.4739, 0.9665], ["Hf", 0.4471, 0.9431, 0.5859], ["Hf", 0.9985, 0.4499, 0.8321], ["O", 0.5364, 0.3266, 0.5198], ["B", 0.695, 0.8052, 0.5573], ["O", 0.504, 0.3971, 0.6155], ["O", 0.7019, 0.4649, 0.5303], ["B", 0.5984, 0.831, 0.7462], ["O", 0.28, 0.791, 0.7813], ["O", 0.3337, 0.001, 0.9636], ["O", 0.3727, 0.0176, 0.7869], ["Hf", 0.4452, 0.7362, 0.5097], ["O", 0.139, 0.7034, 0.6291], ["Hf", 0.1713, 0.2747, 0.7419], ["O", 0.5717, 0.8361, 0.5525], ["O", 0.6772, 0.2546, 0.8996], ["Hf", 0.4094, 0.0469, 0.6826], ["O", 0.1693, 0.1602, 0.7956], ["Hf", 0.8796, 0.3822, 0.7455], ["O", 0.9851, 0.7454, 0.5299], ["O", 0.8322, 0.0532, 0.7097], ["Hf", 0.5986, 0.5315, 0.5843], ["Hf", 0.161, 0.7306, 0.5558], ["O", 0.4985, 0.6042, 0.4691], ["O", 0.7783, 0.899, 0.555], ["Hf", 0.8517, 0.5918, 0.5218], ["O", 0.5212, 0.2444, 0.7753], ["Hf", 0.6412, 0.0805, 0.8692], ["O", 0.8669, 0.8695, 0.4481], ["Hf", 0.7129, 0.9585, 0.6712], ["O", 0.4698, 0.8992, 0.474], ["B", 0.6537, 0.3599, 0.5108], ["O", 0.9903, 0.1038, 0.5633], ["O", 0.6226, 0.6142, 0.6401], ["Hf", 0.9043, 0.1798, 0.6676], ["Hf", 0.6202, 0.267, 0.6525], ["O", 0.1222, 0.5629, 0.8573], ["B", 0.1714, 0.9451, 0.8818], ["O", 0.0042, 0.2774, 0.8553], ["O", 0.7305, 0.294, 0.4842], ["O", 0.1314, 0.1264, 0.9876], ["O", 0.2876, 0.9762, 0.8632], ["O", 0.8436, 0.8379, 0.6568], ["Hf", 0.2802, 0.5746, 0.885], ["O", 0.2741, 0.2106, 0.4779], ["O", 0.52, 0.9361, 0.8786], ["Hf", 0.5075, 0.3479, 0.9013], ["O", 0.0129, 0.0082, 0.4849], ["O", 0.1016, 0.6411, 0.988], ["Hf", 0.3327, 0.351, 0.6345], ["O", 0.5403, 0.9445, 0.6423], ["O", 0.7271, 0.6853, 0.5644], ["O", 0.5775, 0.7512, 0.7123], ["O", 0.8349, 0.1032, 0.8686], ["O", 0.3071, 0.3425, 0.7848], ["O", 0.0218, 0.0375, 0.6513], ["Hf", 0.6409, 0.5737, 0.6987], ["B", 0.0772, 0.1768, 0.5418], ["Hf", 0.0966, 0.405, 0.5821], ["O", 0.3675, 0.4248, 0.8702], ["O", 0.5695, 0.3988, 0.6962], ["O", 0.7845, 0.749, 0.9196], ["O", 0.9479, 0.2497, 0.9537], ["B", 0.8234, 0.8375, 0.9467], ["O", 0.6502, 0.0579, 0.8099], ["B", 0.8561, 0.3991, 0.6048], ["O", 0.5348, 0.8044, 0.7826], ["Hf", 0.1934, 0.9555, 0.7532], ["O", 0.8517, 0.2102, 0.781], ["O", 0.2904, 0.358, 0.5699], ["Hf", 0.0243, 0.8482, 0.6543], ["Hf", 0.8647, 0.2674, 0.8992], ["O", 0.4765, 0.1891, 0.8645], ["O", 0.4444, 0.0984, 0.5573], ["O", 0.6217, 0.1227, 0.9852], ["O", 0.376, 0.3946, 0.4468], ["Hf", 0.7538, 0.5678, 0.9152], ["O", 0.3679, 0.8913, 0.7121], ["O", 0.1954, 0.1285, 0.547], ["Hf", 0.9475, 0.9317, 0.538], ["O", 0.7414, 0.1209, 0.6362], ["O", 0.4806, 0.5642, 0.7475], ["O", 0.7524, 0.6867, 0.4789], ["B", 0.2071, 0.6138, 0.651], ["O", 0.1855, 0.8566, 0.9127], ["O", 0.9435, 0.3226, 0.6222], ["Hf", 0.3699, 0.1832, 0.8119], ["O", 0.4589, 0.7671, 0.9579], ["O", 0.2798, 0.6415, 0.6855], ["O", 0.7668, 0.2768, 0.7024], ["O", 0.1437, 0.5573, 0.5533], ["O", 0.1734, 0.2455, 0.6268], ["O", 0.1127, 0.6174, 0.4452], ["Hf", 0.444, 0.3863, 0.7438], ["O", 0.3048, 0.9907, 0.6292]]}, "structure_after_r2scan": {"lattice_angstrom": [[10.88, 0.0, 0.0], [0.0, 10.88, 0.0], [0.0, 0.0, 31.332]], "sites_fractional": [["Si", 0.973, 0.977, 0.4337], ["Si", 0.2923, 0.2772, 0.4303], ["Si", 0.0123, 0.5172, 0.4312], ["Si", 0.2228, 0.721, 0.436], ["Si", 0.5198, 0.9959, 0.4346], ["Si", 0.7051, 0.2225, 0.4369], ["Si", 0.4739, 0.5049, 0.4289], ["Si", 0.7781, 0.7575, 0.4318], ["Si", 0.1243, 0.3674, 0.3937], ["Si", 0.3843, 0.1194, 0.3907], ["Si", 0.126, 0.877, 0.394], ["Si", 0.3622, 0.6316, 0.3861], ["Si", 0.6194, 0.3778, 0.3926], ["Si", 0.8659, 0.1281, 0.3949], ["Si", 0.6299, 0.8657, 0.3905], ["Si", 0.8786, 0.6219, 0.3863], ["Si", 0.9964, 0.2471, 0.3493], ["Si", 0.2504, 0.0003, 0.3485], ["Si", 0.0046, 0.753, 0.3467], ["Si", 0.2421, 0.4952, 0.3465], ["Si", 0.5015, 0.2501, 0.3467], ["Si", 0.7502, 0.9988, 0.3478], ["Si", 0.4992, 0.7508, 0.3465], ["Si", 0.7474, 0.4962, 0.3471], ["Si", 0.125, 0.125, 0.3038], ["Si", 0.375, 0.375, 0.3038], ["Si", 0.125, 0.625, 0.3038], ["Si", 0.375, 0.875, 0.3038], ["Si", 0.625, 0.125, 0.3038], ["Si", 0.875, 0.375, 0.3038], ["Si", 0.625, 0.625, 0.3038], ["Si", 0.875, 0.875, 0.3038], ["Si", 0.0, 0.0, 0.2604], ["Si", 0.25, 0.25, 0.2604], ["Si", 0.0, 0.5, 0.2604], ["Si", 0.25, 0.75, 0.2604], ["Si", 0.5, 0.0, 0.2604], ["Si", 0.75, 0.25, 0.2604], ["Si", 0.5, 0.5, 0.2604], ["Si", 0.75, 0.75, 0.2604], ["Si", 0.125, 0.375, 0.217], ["Si", 0.375, 0.125, 0.217], ["Si", 0.125, 0.875, 0.217], ["Si", 0.375, 0.625, 0.217], ["Si", 0.625, 0.375, 0.217], ["Si", 0.875, 0.125, 0.217], ["Si", 0.625, 0.875, 0.217], ["Si", 0.875, 0.625, 0.217], ["Si", 0.0, 0.25, 0.1736], ["Si", 0.25, 0.0, 0.1736], ["Si", 0.0, 0.75, 0.1736], ["Si", 0.25, 0.5, 0.1736], ["Si", 0.5, 0.25, 0.1736], ["Si", 0.75, 0.0, 0.1736], ["Si", 0.5, 0.75, 0.1736], ["Si", 0.75, 0.5, 0.1736], ["Si", 0.125, 0.125, 0.1302], ["Si", 0.375, 0.375, 0.1302], ["Si", 0.125, 0.625, 0.1302], ["Si", 0.375, 0.875, 0.1302], ["Si", 0.625, 0.125, 0.1302], ["Si", 0.875, 0.375, 0.1302], ["Si", 0.625, 0.625, 0.1302], ["Si", 0.875, 0.875, 0.1302], ["Si", 0.0014, 0.9974, 0.0863], ["Si", 0.2472, 0.2594, 0.0853], ["Si", 0.0022, 0.4965, 0.0861], ["Si", 0.2531, 0.7507, 0.0866], ["Si", 0.4982, 0.0002, 0.0869], ["Si", 0.7555, 0.2459, 0.0866], ["Si", 0.4966, 0.4968, 0.0864], ["Si", 0.7466, 0.7558, 0.0883], ["Si", 0.1222, 0.3787, 0.0362], ["Si", 0.38, 0.1353, 0.0454], ["Si", 0.1356, 0.8812, 0.0428], ["Si", 0.37, 0.6204, 0.042], ["Si", 0.6274, 0.3706, 0.0451], ["Si", 0.8752, 0.1164, 0.0409], ["Si", 0.6193, 0.8728, 0.0426], ["Si", 0.8767, 0.6326, 0.0486], ["Si", 0.0216, 0.2168, 0.9978], ["Si", 0.245, 0.0315, 0.0016], ["Si", 0.0117, 0.7448, 0.0055], ["Si", 0.2169, 0.5415, 0.9942], ["Si", 0.5274, 0.2286, 0.0004], ["Si", 0.7236, 0.0127, 0.9985], ["Si", 0.5207, 0.7189, 0.0014], ["Si", 0.7344, 0.523, 0.0092], ["O", 0.9426, 0.4945, 0.4765], ["O", 0.8852, 0.4506, 0.8839], ["O", 0.6114, 0.1097, 0.4512], ["Hf", 0.7121, 0.1247, 0.751], ["O", 0.0231, 0.2714, 0.7067], ["O", 0.3383, 0.8229, 0.5577], ["O", 0.0723, 0.3973, 0.7713], ["O", 0.0876, 0.8927, 0.5842], ["Hf", 0.3807, 0.8775, 0.9177], ["O", 0.6804, 0.9285, 0.7357], ["O", 0.9325, 0.821, 0.9698], ["O", 0.6124, 0.5023, 0.897], ["Hf", 0.0022, 0.0943, 0.8211], ["O", 0.7599, 0.9437, 0.9519], ["Hf", 0.3884, 0.7218, 0.7291], ["O", 0.0679, 0.2987, 0.5316], ["O", 0.7456, 0.3865, 0.6116], ["O", 0.2724, 0.5263, 0.946], ["O", 0.8162, 0.5229, 0.7123], ["O", 0.3145, 0.358, 0.7005], ["O", 0.0799, 0.0002, 0.868], ["O", 0.0414, 0.9647, 0.7799], ["O", 0.2669, 0.7378, 0.4874], ["O", 0.4742, 0.6133, 0.5536], ["O", 0.2642, 0.1079, 0.713], ["Hf", 0.4218, 0.8622, 0.8231], ["O", 0.4761, 0.2966, 0.9574], ["Hf", 0.3829, 0.2459, 0.5268], ["O", 0.3815, 0.7269, 0.8671], ["O", 0.1255, 0.867, 0.7041], ["O", 0.5919, 0.1149, 0.6975], ["Hf", 0.1672, 0.0767, 0.6047], ["O", 0.212, 0.4975, 0.6339], ["O", 0.6333, 0.6219, 0.9883], ["O", 0.9192, 0.4895, 0.5762], ["O", 0.8613, 0.4692, 0.7979], ["O", 0.4483, 0.2033, 0.6443], ["O", 0.802, 0.474, 0.9656], ["Hf", 0.4585, 0.9436, 0.5821], ["Hf", 0.0121, 0.4444, 0.8311], ["O", 0.5463, 0.33, 0.5178], ["B", 0.7049, 0.8061, 0.5552], ["O", 0.5147, 0.3961, 0.6121], ["O", 0.7126, 0.467, 0.5274], ["B", 0.6095, 0.8302, 0.7437], ["O", 0.2905, 0.7911, 0.7787], ["O", 0.333, 0.9966, 0.9613], ["O", 0.3888, 0.0139, 0.7849], ["Hf", 0.4543, 0.7377, 0.5061], ["O", 0.1473, 0.7049, 0.6276], ["Hf", 0.183, 0.2718, 0.7394], ["O", 0.583, 0.8381, 0.5483], ["O", 0.6907, 0.249, 0.897], ["Hf", 0.4203, 0.0455, 0.6793], ["O", 0.1805, 0.1491, 0.7907], ["Hf", 0.8918, 0.3786, 0.7443], ["O", 0.995, 0.7488, 0.5267], ["O", 0.8424, 0.0535, 0.7068], ["Hf", 0.6081, 0.5321, 0.5814], ["Hf", 0.171, 0.7332, 0.5519], ["O", 0.5058, 0.6031, 0.4667], ["O", 0.789, 0.8996, 0.5542], ["Hf", 0.8614, 0.5955, 0.5195], ["O", 0.5341, 0.2418, 0.7707], ["Hf", 0.6539, 0.076, 0.868], ["O", 0.8682, 0.8729, 0.4452], ["Hf", 0.7226, 0.9592, 0.6686], ["O", 0.4739, 0.9024, 0.472], ["B", 0.6641, 0.362, 0.5083], ["O", 0.0005, 0.1066, 0.5609], ["O", 0.6315, 0.6096, 0.6385], ["Hf", 0.9144, 0.18, 0.6653], ["Hf", 0.631, 0.2675, 0.6501], ["O", 0.1384, 0.5563, 0.8548], ["B", 0.1805, 0.9359, 0.8791], ["O", 0.0173, 0.2702, 0.8525], ["O", 0.7389, 0.2948, 0.4815], ["O", 0.1347, 0.1233, 0.9854], ["O", 0.2954, 0.9678, 0.86], ["O", 0.8558, 0.8406, 0.6545], ["Hf", 0.2916, 0.5711, 0.8853], ["O", 0.2832, 0.2105, 0.4763], ["O", 0.5288, 0.934, 0.8763], ["Hf", 0.5217, 0.3448, 0.8997], ["O", 0.0175, 0.0085, 0.4825], ["O", 0.1038, 0.6399, 0.9856], ["Hf", 0.3442, 0.3534, 0.6322], ["O", 0.5524, 0.9453, 0.6382], ["O", 0.7364, 0.6866, 0.5631], ["O", 0.5906, 0.7514, 0.7095], ["O", 0.847, 0.0973, 0.8657], ["O", 0.3194, 0.3365, 0.7827], ["O", 0.0312, 0.0406, 0.6474], ["Hf", 0.6518, 0.5728, 0.6971], ["B", 0.0873, 0.1795, 0.5396], ["Hf", 0.107, 0.4076, 0.5804], ["O", 0.3809, 0.4238, 0.8694], ["O", 0.5769, 0.3987, 0.6935], ["O", 0.7917, 0.7471, 0.9179], ["O", 0.9547, 0.2462, 0.9522], ["B", 0.8281, 0.835, 0.9459], ["O", 0.6597, 0.0584, 0.8083], ["B", 0.8669, 0.4013, 0.6028], ["O", 0.545, 0.8026, 0.7798], ["Hf", 0.2048, 0.9581, 0.7524], ["O", 0.8617, 0.2066, 0.7783], ["O", 0.3012, 0.3588, 0.568], ["Hf", 0.0359, 0.8513, 0.6516], ["Hf", 0.8777, 0.2616, 0.8973], ["O", 0.4906, 0.188, 0.8615], ["O", 0.4545, 0.1008, 0.5547], ["O", 0.6246, 0.1201, 0.9835], ["O", 0.3782, 0.3965, 0.4451], ["Hf", 0.7693, 0.5646, 0.9137], ["O", 0.3841, 0.8907, 0.7094], ["O", 0.2053, 0.1301, 0.5446], ["Hf", 0.9565, 0.9345, 0.5362], ["O", 0.7533, 0.1227, 0.6333], ["O", 0.491, 0.5649, 0.7449], ["O", 0.7579, 0.6914, 0.478], ["B", 0.2169, 0.6164, 0.6489], ["O", 0.1952, 0.8467, 0.9095], ["O", 0.9545, 0.3261, 0.6208], ["Hf", 0.3884, 0.1797, 0.8088], ["O", 0.4621, 0.7618, 0.9562], ["O", 0.2906, 0.6442, 0.6832], ["O", 0.7754, 0.2761, 0.7007], ["O", 0.1527, 0.5602, 0.5514], ["O", 0.1852, 0.248, 0.6246], ["O", 0.1169, 0.6189, 0.4429], ["Hf", 0.4529, 0.3882, 0.7415], ["O", 0.3171, 0.9934, 0.626]]}, "definitions": "The barrier for holes is the channel's valence edge less the insulator's, and that for electrons is the insulator's conduction edge less the channel's. By our own rule, the glass's valence edge passes over one filled level for every 20 anions, which in oxides usually puts it 0.2 to 0.7 eV under the highest, and with nitrogen can put it further. Its conduction edge passes over up to as many empty levels that are spread over fewer than ten atoms.", "run_times": ["r²SCAN and HSE06 on the channel's crystal in our DFT code (8 atoms): 26 s on 16 vCPUs (Intel Xeon).", "melt, quench and vibrations of the glass with PET-MAD, 6 runs (116 atoms): 1,076 to 4,463 s each on 4 vCPUs (AMD EPYC, Intel Xeon).", "r²SCAN relaxation of the glass in our DFT code, 6 runs (116 atoms): 196 to 1,174 s each on 16 vCPUs (AMD EPYC, Intel Xeon).", "levels of the glass in our DFT code, once with HSE06 and twice with dielectric-dependent PBE0, 6 runs (116 atoms): 834 to 1,668 s each on 16 vCPUs (Intel Xeon).", "melt and quench of the insulator on the channel with PET-MAD, 10 runs (220 atoms): 601 to 1,314 s each on 16 vCPUs (AMD EPYC, Intel Xeon).", "r²SCAN relaxation of the stack in our DFT code, 10 runs (220 atoms): 128 to 435 s each on 16 vCPUs (AMD EPYC, Intel Xeon)."]}